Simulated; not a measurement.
{"formula": "GeNb3S6", "space_group": "P6_3/mcm", "property": "phonon spectrum", "method": {"name": "harmonic phonons by finite displacements in r²SCAN", "program": "The DFT code for the forces and phonopy 4.13 for the interpolation, with our own scripts for the force constants and sums", "known_error": "In our tests on crystals that r²SCAN makes metals without moments, the entropy at 298 K was typically 2% from the measured one and at worst 13% too low (13 crystals), the highest optical frequency at Γ, without any longitudinal shift, typically 4% and at worst 14% (14), and the zone's boundary wasn't tested."}, "notes": ["The force constants are from frozen waves at 4 distinct wavevectors, on a superlattice that is at least 11 Å across. The softest waves were calculated again with more k-points.", "The electrons are smeared by 0.15 eV, which weakens any anomaly that comes from the Fermi surface.", "The sums over the modes are given whether or not the crystal survives to each temperature, and leave out anharmonicity, thermal expansion and the electrons' part.", "The k-points can move a metal's low modes far: in our tests a denser mesh raised one by half in one metal, and made a large imaginary one real in another.", "An instability that the Fermi surface causes between the calculated wavevectors could be missed, as could a weak one to a uniform strain.", "The Debye temperature is that of a Debye spectrum with the same mean frequency, and can lie far from the usual one, which rests on the sound waves.", "The dispersion's lines are in the reciprocal axes of the conventional cell, and run from Γ up to the wave that doubles the primitive cell. A point with * is interpolated, which is least sure for the lowest branches, and can make a real mode imaginary."], "values": {"has_imaginary_modes": false, "highest_frequency_cm-1": 395, "optical_frequencies_at_gamma_cm-1": [46, 48, 48, 78, 80, 90, 90, 93, 93, 169, 170, 170, 170, 172, 173, 173, 176, 195, 195, 197, 197, 253, 253, 255, 255, 256, 256, 283, 283, 311, 313, 316, 318, 318, 319, 322, 326, 326, 327, 327, 328, 328, 329, 333, 333, 342, 342, 349, 350, 350, 352, 352, 360, 360, 364, 388, 395], "frequencies_at_zone_boundary_cm-1": {"A": [32, 32, 32, 32, 50, 50, 72, 72, 92, 92, 92, 92, 171, 171, 171, 171, 171, 171, 173, 173, 196, 196, 196, 196, 256, 256, 256, 256, 267, 267, 267, 267, 312, 312, 318, 318, 320, 320, 320, 320, 325, 325, 329, 329, 332, 332, 332, 332, 348, 348, 348, 348, 354, 354, 354, 354, 356, 356, 393, 393], "M": [36, 44, 77, 84, 89, 95, 95, 115, 116, 125, 129, 131, 131, 133, 149, 149, 154, 160, 160, 164, 164, 165, 180, 184, 274, 278, 279, 279, 279, 288, 289, 297, 298, 299, 304, 305, 306, 313, 313, 314, 325, 328, 330, 330, 331, 331, 332, 335, 338, 347, 347, 348, 352, 355, 356, 356, 357, 362, 365, 369], "L": [42, 42, 88, 88, 88, 88, 104, 104, 120, 120, 131, 131, 131, 131, 149, 149, 160, 160, 160, 160, 165, 165, 182, 182, 278, 278, 278, 278, 286, 286, 288, 288, 300, 300, 304, 304, 306, 306, 314, 314, 328, 328, 330, 330, 331, 331, 333, 333, 342, 342, 348, 348, 356, 356, 357, 357, 361, 361, 365, 365]}, "dispersion_cm-1": {"(ζ, 0, 0)": {"ζ = 0": [0, 0, 0, 46, 48, 48, 78, 80, 90, 90, 93, 93, 169, 170, 170, 170, 172, 173, 173, 176, 195, 195, 197, 197, 253, 253, 255, 255, 257, 257, 283, 283, 311, 313, 316, 318, 318, 319, 322, 326, 326, 327, 327, 328, 328, 329, 333, 333, 342, 342, 349, 350, 350, 352, 352, 360, 360, 364, 388, 395], "ζ = 1/4*": [43, 52, 55, 67, 69, 82, 87, 91, 98, 101, 104, 109, 151, 154, 159, 159, 161, 162, 163, 167, 185, 189, 190, 190, 263, 264, 265, 272, 272, 280, 283, 290, 300, 302, 308, 310, 310, 314, 314, 314, 325, 327, 332, 332, 336, 336, 338, 338, 341, 344, 344, 345, 345, 348, 357, 361, 361, 369, 377, 380], "ζ = 1/2": [36, 44, 77, 84, 89, 95, 95, 115, 116, 125, 129, 131, 131, 133, 149, 149, 154, 160, 160, 164, 164, 165, 180, 184, 274, 278, 279, 279, 279, 288, 289, 297, 298, 299, 304, 305, 306, 313, 313, 314, 325, 328, 330, 330, 331, 331, 332, 335, 338, 347, 347, 348, 352, 355, 356, 356, 357, 362, 365, 369]}, "(ζ, ζ, 0)": {"ζ = 0": [0, 0, 0, 46, 48, 48, 78, 80, 90, 90, 93, 93, 169, 170, 170, 170, 172, 173, 173, 176, 195, 195, 197, 197, 253, 253, 255, 255, 257, 257, 283, 283, 311, 313, 316, 318, 318, 319, 322, 326, 326, 327, 327, 328, 328, 329, 333, 333, 342, 342, 349, 350, 350, 352, 352, 360, 360, 364, 388, 395], "ζ = 1/3*": [34, 45, 89, 89, 90, 90, 116, 116, 117, 131, 133, 135, 135, 135, 137, 137, 138, 138, 168, 168, 170, 170, 172, 183, 279, 279, 282, 283, 283, 285, 294, 294, 303, 303, 303, 313, 315, 318, 319, 319, 320, 320, 320, 320, 326, 326, 333, 333, 340, 340, 347, 347, 354, 354, 354, 354, 355, 365, 365, 368], "ζ = 1/2": [36, 44, 77, 84, 89, 95, 95, 115, 116, 125, 129, 131, 131, 133, 149, 149, 154, 160, 160, 164, 164, 165, 180, 184, 274, 278, 279, 279, 279, 288, 289, 297, 298, 299, 304, 305, 306, 313, 313, 314, 325, 328, 330, 330, 331, 331, 332, 335, 338, 347, 347, 348, 352, 355, 356, 356, 357, 362, 365, 369]}, "(0, 0, ζ)": {"ζ = 0": [0, 0, 0, 46, 48, 48, 78, 80, 90, 90, 93, 93, 169, 170, 170, 170, 172, 173, 173, 176, 195, 195, 197, 197, 253, 253, 255, 255, 257, 257, 283, 283, 311, 313, 316, 318, 318, 319, 322, 326, 326, 327, 327, 328, 328, 329, 333, 333, 342, 342, 349, 350, 350, 352, 352, 360, 360, 364, 388, 395], "ζ = 1/4*": [17, 17, 28, 44, 44, 55, 68, 81, 91, 91, 92, 92, 170, 170, 170, 170, 172, 172, 172, 175, 196, 196, 197, 197, 255, 255, 256, 256, 257, 257, 278, 278, 311, 313, 317, 318, 318, 319, 323, 323, 323, 327, 328, 329, 330, 330, 333, 333, 344, 344, 350, 350, 351, 352, 352, 358, 358, 361, 390, 394], "ζ = 1/2": [32, 32, 32, 32, 50, 50, 72, 72, 92, 92, 92, 92, 171, 171, 171, 171, 171, 171, 173, 173, 196, 196, 196, 196, 256, 256, 256, 256, 267, 267, 267, 267, 312, 312, 318, 318, 320, 320, 320, 320, 325, 325, 329, 329, 332, 332, 332, 332, 348, 348, 348, 348, 354, 354, 354, 354, 356, 356, 393, 393]}}, "density_of_states": {"bin_width_cm-1": 20, "percent_of_modes": [0, 1, 3, 3, 6, 4, 4, 8, 6, 4, 0, 0, 1, 6, 9, 11, 14, 13, 6, 1]}, "mean_frequency_cm-1": 244, "mean_frequency_by_element_cm-1": {"Ge": 81, "Nb": 209, "S": 288}, "debye_temperature_of_the_mean_frequency_K": 467, "widest_gap_cm-1": 56, "branch_groups": [{"branches": 24, "range_cm-1": [0, 197], "kinetic_energy_percent": {"Nb": 50, "Ge": 25, "S": 25}}, {"branches": 36, "range_cm-1": [253, 395], "kinetic_energy_percent": {"S": 83, "Nb": 16}}], "zero_point_energy_meV_per_atom": 45.3, "vibrational_free_energy_meV_per_atom": {"50 K": 45, "100 K": 43, "200 K": 30, "298 K": 7, "600 K": -101, "1000 K": -304}, "vibrational_entropy_J_per_K_mol_atoms": {"50 K": 2.2, "100 K": 7.1, "200 K": 17.6, "298 K": 25.8, "600 K": 42.1, "1000 K": 54.6}, "isochoric_heat_capacity_J_per_K_mol_atoms": {"50 K": 4.2, "100 K": 10.8, "200 K": 19.0, "298 K": 21.9, "600 K": 24.1, "1000 K": 24.6}, "isochoric_specific_heat_at_298_K_J_per_g_K": 0.403, "mean_on_site_force_constant_N_per_m": {"Ge": 33, "Nb": 290, "S": 168}, "rms_displacement_along_one_axis_at_298_K_Å": {"Ge": 0.154, "Nb": 0.066, "S": 0.076}, "rms_displacement_along_one_axis_at_0_K_Å": {"Ge": 0.058, "Nb": 0.034, "S": 0.046}, "rms_displacement_by_axis_at_298_K_Å": {"Ge": {"c": 0.213, "perpendicular to c": 0.113}, "Nb": {"c": 0.072, "perpendicular to c": 0.063}, "S": {"c": 0.08, "perpendicular to c": 0.074}}}, "structure": {"cell": {"a": 5.81, "c": 13.557}, "sites": [["Ge", "2b", 0, 0, 0], ["Nb", "2a", 0, 0, 0.25], ["Nb", "4c", "1/3", "2/3", 0.25], ["S", "12k", 0.3339, 0, 0.135]], "relaxed_in": "r²SCAN", "starting_structure": "a measured one from the Crystallography Open Database"}, "ground_state": {"method": "r²SCAN", "program": "dft", "energy_above_hull_meV_per_atom": 0, "magnetic_order": "none"}, "notes_on_the_results": {"notes": ["The zone's boundary is listed only where a wave doubles the cell. The softest mode there has 55% of its kinetic energy on Nb and 36% on S, and moves the atoms mostly perpendicular to c."]}, "run_times": {"this_property": ["r²SCAN single point, 39 runs: from 15 s (20 atoms, 400 k-points) to 7.5 min (40 atoms, 576 k-points) on 16 vCPUs, summing to 89 min.", "phonopy, phonon spectrum and thermal properties from given force constants (20 atoms): 2 s on 4 vCPUs (AMD EPYC).", "phonopy, phonon density of states from given force constants (20 atoms): 2 s on 4 vCPUs (AMD EPYC).", "phonopy, phonon dispersion from given force constants (20 atoms): 2 s on 4 vCPUs (AMD EPYC).", "Together these used 24 vCPU-hours."]}}